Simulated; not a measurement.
{"formula": "Nb2Ir2InSb", "space_group": "I-42d", "property": "spin–orbit splittings at the band edges", "method": {"name": "r²SCAN with spin–orbit coupling", "program": "dft", "known_error": "In our tests on 11 semiconductors with no atom heavier than tellurium, r²SCAN's split-off energies were typically 5% under the measured ones (in Carrier and Wei, arXiv:cond-mat/0403409), while its gaps are usually too narrow, and its spin splittings have had only one test against measurement (Sakano et al., arXiv:1205.3005)."}, "notes": ["The bands, and so the gap, were made self-consistent with spin–orbit coupling, with no atom moved.", "The remaining notes are on the crystal's structure and ground state.", "In an intermetallic compound, boride, carbide or silicide of a transition metal, the gap in r²SCAN can be too wide as well as too narrow."], "caution": "Some of these results are doubtful; see the notes after them.", "values": {"r²SCAN_gap_without_the_coupling_eV": 0.54, "r²SCAN_gap_with_the_coupling_eV": 0.56, "valence_top_at": "Γ", "conduction_bottom_at": "Γ", "valence_spin_splitting_meV": 0, "valence_spin_splitting_coefficient_α_eV_Å": 0.05, "conduction_spin_splitting_meV": 0, "conduction_spin_splitting_coefficient_α_eV_Å": "under 0.05"}, "structure": {"cell": {"a": 6.198, "c": 12.418}, "sites": [["Nb", "8c", 0, 0, 0.2465], ["Ir", "8d", 0.2589, 0.25, 0.125], ["In", "4a", 0, 0, 0], ["Sb", "4b", 0, 0, 0.5]], "relaxed_in": "r²SCAN", "starting_structure": "a calculated one from the Open Quantum Materials Database"}, "ground_state": {"method": "r²SCAN", "program": "dft", "energy_above_hull_meV_per_atom": 0, "magnetic_order": "none"}, "notes_on_the_results": {"notes": ["r²SCAN's gap with the coupling, 0.56 eV, is well under HSE06's with spin–orbit coupling, 1.00, which can make the spin splittings many times too large.", "Without the coupling, neither edge is a threefold level that lies clear of the other bands, so no split-off energy is given.", "Spins at the valence edge: the band's two branches lie within 1 meV of each other. Near Γ they part by 2αk, with a linear coefficient α of 0.05 eV Å across [0 0 1] and next to nothing along it. The two branches carry next to no spin.", "Spins at the conduction edge: the band's two branches lie within 1 meV of each other. Near Γ they have no splitting that is linear in k, or one with a coefficient under 0.05 eV Å. The fit gives about 0.026, which is too small to be resolved here."]}, "run_times": {"this_property": ["r²SCAN+SOC single point with band energies (12 atoms, 75 k-points, with a search for the band edges over many further k-points): 47 s on 16 vCPUs (AMD EPYC)."]}}